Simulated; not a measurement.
{"formula": "Ba2Au3In6", "space_group": "P-62m", "property": "Bader charges", "method": {"name": "r²SCAN, with Bader's analysis of the density", "program": "our DFT code", "known_error": "In our tests on over 100 crystals, our DFT code's and VASP's mean charges of an element differed by 0.01 e in the median, and by about 0.3 e at most, in perchlorates, where our DFT code's match a calculation with all the electrons."}, "notes": ["Sites are numbered by element in the order of the structure's list, and are given only where an element's atoms differ by 0.05 e or more.", "A Bader charge is not an oxidation state: in a salt it's usually smaller, and in an alloy it also counts how the atoms share the space.", "Our own script averages the atoms' charges, and gives any maximum of the density on a bond between two like atoms of a non-metal or metalloid to those atoms.", "Electrons between the atoms, as in an electride, count as an atom's unless the density has a maximum there.", "The values leave out spin–orbit coupling."], "structure": {"cell": {"a": 8.641, "c": 4.651}, "sites": [["Ba", "2c", "1/3", "2/3", 0], ["Au", "3g", 0.3709, 0, 0.5], ["In", "3f", 0.1972, 0, 0], ["In", "3g", 0.6939, 0, 0.5]], "relaxed_in": "r²SCAN", "starting_structure": "a calculated one from the Alexandria database"}, "values": {"mean_charges_e": {"Ba": 1.32, "Au": -1.13, "In": 0.13}, "charges_of_unlike_sites_e": {"In1": 0.06, "In2": 0.2}, "mean_basin_volumes_Å3": {"Ba": 27.6, "Au": 30.4, "In": 25.7}}, "ground_state": {"method": "r²SCAN", "program": "our DFT code", "energy_above_hull_meV_per_atom": 39, "magnetic_order": "none"}, "run_times": {"this_property": ["Our DFT code, r²SCAN single point with Bader charges (11 atoms, 396 k-points): 51 s on 4 vCPUs (AMD EPYC)."]}}